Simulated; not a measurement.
{"formula": "Ba2CaAu3Sn4", "space_group": "P-4m2", "property": "electric field gradients and quadrupole couplings", "method": {"name": "r²SCAN", "program": "dft", "known_error": "These runs use's own PAW data, which differ from the ground state's."}, "notes": ["The gradients are for atoms at rest. Vzz is the tensor's principal value of largest size. A coupling is the size of eQVzz/h, for the isotope's tabulated quadrupole moment Q (Stone, IAEA, INDC(NDS)-0833, 2021). A site's number counts its element's sites in the structure's order.", "Spin–orbit coupling is left out, which can move the gradients at and beside Au and Sn. In our tests it moved some heavy elements' by next to nothing, and Bi's in Bi₂Se₃ by over half."], "caution": "Some of these results are doubtful; see the notes after them.", "structure": {"cell": {"a": 4.789, "c": 12.293}, "sites": [["Ba", "2g", 0, 0.5, 0.264], ["Ca", "1a", 0, 0, 0], ["Au", "1b", 0.5, 0.5, 0], ["Au", "2g", 0, 0.5, 0.6236], ["Sn", "1c", 0.5, 0.5, 0.5], ["Sn", "1d", 0, 0, 0.5], ["Sn", "2g", 0, 0.5, 0.8464]], "relaxed_in": "r²SCAN", "starting_structure": "a calculated one from the Alexandria database"}, "values": {"sites": {"Ba": {"Vzz_1e21_V_per_m2": 7.4, "asymmetry": 0.37, "isotope": "137Ba", "quadrupole_coupling_size_MHz": 42.2, "highest_NQR_line_MHz": 21.6}, "Ca": {"Vzz_1e21_V_per_m2": -1.16, "asymmetry": 0.0, "isotope": "43Ca", "quadrupole_coupling_size_MHz": 1.14, "highest_NQR_line_MHz": 0.245}, "Au1": {"Vzz_1e21_V_per_m2": -5.92, "asymmetry": 0.0, "Vzz_axis": "along c", "isotope": "197Au", "quadrupole_coupling_size_MHz": 78.3, "highest_NQR_line_MHz": 39.2}, "Au2": {"Vzz_1e21_V_per_m2": -7.18, "asymmetry": 0.09, "Vzz_axis": "along c (towards a neighbouring Sn)", "isotope": "197Au", "quadrupole_coupling_size_MHz": 95.0, "highest_NQR_line_MHz": 47.6}, "Sn1": {"Vzz_1e21_V_per_m2": -12.6, "asymmetry": 0.0}, "Sn2": {"Vzz_1e21_V_per_m2": -13.8, "asymmetry": 0.0}, "Sn3": {"Vzz_1e21_V_per_m2": -21.8, "asymmetry": 0.6}}}, "ground_state": {"method": "r²SCAN", "program": "dft", "energy_above_hull_meV_per_atom": 107, "magnetic_order": "none"}, "notes_on_the_results": {"notes": ["By Löwdin's projections in the DFT code, Au1's d orbitals hold 9.68 electrons, and dxy + dx²−y² − (dxz + dyz)/2 − dz² is +0.01, with z along the axis of Vzz; Au2's d orbitals hold 9.61 electrons, and dxy + dx²−y² − (dxz + dyz)/2 − dz² is 0.00, with z along the axis of Vzz. These counts move charge from anions to cations, so they compare only between sites with like neighbours, and to about 0.03 electron. A positive imbalance makes Vzz more positive, but uneven p orbitals, which aren't counted, often outweigh it.", "The gradient at Au1 and Au2 is less sure than the known error says. Those of linear gold(I) were 11 to 38% too small, and those of square-planar gold(III) up to 1.9 mm/s off, most of all where the measured one is near zero.", "At Ba, Ca, Sn1, Sn2 and Sn3, a coarser mesh of k-points may change the gradient by up to a quarter, or by 0.04 × 10²¹ V/m² where it is small."]}, "run_times": {"this_property": ["r²SCAN single point with electric field gradients (10 atoms, 1,440 k-points): 3.1 min on 4 vCPUs (Intel Xeon).", "r²SCAN single point with electric field gradients on a coarser k-mesh as a check (10 atoms, 726 k-points): 43 s on 4 vCPUs (Intel Xeon).", "r²SCAN single point (10 atoms, 324 k-points): 93 s on 4 vCPUs (Intel Xeon).", "Together these used 22 vCPU-minutes."]}}